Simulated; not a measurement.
{"formula": "In(NO3)3", "space_group": "Cc", "property": "pair of antisites", "of": {"defect": "N and O on each other's sites", "charge": 0}, "method": {"name": "r²SCAN supercell, relaxed in a fixed cell", "program": "dft", "known_error": "It wasn't checked against measurement; in our tests larger cells changed it by up to 0.52 eV, and may change it by more where the two atoms aren't neighbours or leave their sites."}, "notes": ["Only the neutral defect was calculated, though in a crystal with a gap a charged one may cost less.", "An element's sites are numbered in the order in which the structure lists them.", "The remaining notes are on the crystal's structure and ground state.", "The gap in r²SCAN is typically 20 to 30% too narrow, by our tests."], "caution": "The crystal's structure or ground state is in some doubt; see the notes after the results.", "values": {"energy_to_exchange_two_nearby_atoms_eV": null}, "structure": {"cell": {"a": 13.713, "b": 7.641, "c": 8.842, "beta": 122.23}, "sites": [["In", "4a", 0, 0.2292, 0], ["N", "4a", 0.0294, 0.4918, 0.7616], ["N", "4a", 0.2309, 0.162, 0.1845], ["N", "4a", 0.4321, 0.4388, 0.6996], ["O", "4a", 0.0424, 0.3321, 0.8116], ["O", "4a", 0.0559, 0.3864, 0.3635], ["O", "4a", 0.1615, 0.0593, 0.0649], ["O", "4a", 0.1908, 0.2958, 0.2156], ["O", "4a", 0.3361, 0.1312, 0.2678], ["O", "4a", 0.3648, 0.3312, 0.5858], ["O", "4a", 0.4074, 0.5103, 0.8023], ["O", "4a", 0.4879, 0.0118, 0.5952], ["O", "4a", 0.5246, 0.4723, 0.7075]], "relaxed_in": "r²SCAN", "starting_structure": "a calculated one from the Alexandria database"}, "ground_state": {"method": "r²SCAN", "program": "dft", "energy_above_hull_meV_per_atom": 0, "magnetic_order": "none"}, "notes_on_the_results": {"notes": ["Its energy isn't settled. Of the 55 atoms over 5.0 Å away, it moves 3 by more than the 0.5 Å that is allowed. The largest such move is O's 0.75 Å, so the supercell may be too small for it, or the crystal unstable. With both atoms back on their own sites, the supercell doesn't return to the crystal's state, but stays 2.26 eV above it. In a supercell of 104 atoms that repeats every 11.7 Å, the calculation gave 3.70 eV for the exchange of N1–O4 (2.94 Å). Relaxed again without the swap, the supercell stays 2.26 eV above the undistorted crystal, so the swap is set against the undistorted one, with only 0.05 eV taken off for that. A lone swap's energy in this crystal may be very different, so nothing here counts as a value. A learned potential (PET-OMat) finds the crystal itself ready to distort, which may be its own error, so DFT started from the undistorted crystal. Other minima weren't looked for, and one may be lower. N1–O2 (1.21 Å), N2–O9 (3.12 Å), N3–O2 (2.92 Å), N3–O5 (4.06 Å), N3–O4 (3.91 Å), N2–O1 (3.19 Å), N3–O6 (1.25 Å), N2–O3 (1.25 Å) and N2–O4 (1.26 Å) don't count, since on relaxing one of the two atoms goes back to its own site. But the exchange of N1–O2 (1.21 Å) then leaves another defect, with an atom of N 2.9 Å from the nearest N site. That takes only about 3.0 eV, on the relaxation's k-points and with no further check, so the crystal may disorder more easily than its swap suggests.", "The remaining notes are on the crystal's structure and ground state.", "The crystal's relaxation moved far from the starting structure."]}, "run_times": {"this_property": ["The learned potential PET-OMat, relaxations of a supercell with an antisite pair, 2 runs (104 atoms): 2.6 min (9 defect positions) and 4.9 min (36 defect positions) on 16 vCPUs.", "r²SCAN relaxation in a fixed cell, 77 runs (104 atoms, 4 k-points): from 27 s (12 steps) to 15 min (spin-polarised, 15 steps) on 16 vCPUs, summing to 3.8 h.", "r²SCAN single point, 129 runs (104 atoms): from 18 s (4 k-points, spin-polarised) to 2.7 min (12 k-points, spin-polarised) on 16 vCPUs, summing to 1.8 h.", "r²SCAN single point, 2 runs (26 atoms): 22 s (16 k-points) and 46 s (48 k-points) on 4 vCPUs (Intel Xeon).", "r²SCAN relaxation in a fixed cell, unconverged (104 atoms, 4 k-points, 61 steps): 6.0 min on 16 vCPUs (Intel Xeon).", "Together these used 95 vCPU-hours.", "Its runs, timed or not, include those on the perfect crystal."]}}